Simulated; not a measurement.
{"defect": "interstitial Zn", "place": "7.0 Å into the amorphous In₃GaZn₂O₈ from interface 2, amorphous In₃GaZn₂O₈ over amorphous HfO₂", "stack": "amorphous HfO₂ on amorphous In₃GaZn₂O₈", "series": ["interstitial Zn in a stack of amorphous HfO₂ on amorphous In₃GaZn₂O₈, by its depth at interface 2, amorphous In₃GaZn₂O₈ over amorphous HfO₂"], "model": "The clean cell has 260 atoms and is 11.0 × 11.0 Å in the plane. It repeats 14 Å of amorphous In₃GaZn₂O₈ and 12 Å of amorphous HfO₂, with no vacuum. The periodic stack has 14 Å of amorphous In₃GaZn₂O₈ and 12 Å of amorphous HfO₂, with two abrupt interfaces and no hydrogen. Both glasses were melted and quenched together, with walls to keep their cations from mixing, on the learned potential NEP89, and then annealed on the learned potential PET-MAD, while a restraint kept the layers from polarising along the normal. This one was chosen from 8 that r²SCAN relaxed, by their energies, gaps, built-in fields and odd coordinations. It was quenched as InGaZnO₄, and In then replaced half of the Ga, evenly in depth and on the sites with more neighbours. r²SCAN aged it by keeping whichever of 812 local disturbances lowered it, and relaxed its atoms and its period at a fixed area. The glass rearranged on that replacement, with atoms moving by up to 2.3 Å, so a site may have other neighbours than in the InGaZnO₄ stack. The disorder of so small a cell leaves a built-in field of about 0.4 V/nm in the amorphous In₃GaZn₂O₈, in r²SCAN. It is one model of many possible local structures.", "method": "Plane-wave PAW DFT in our DFT code, with waves that fade out about a cutoff of 510 eV and end at 561, the one k-point (¼, ¼, ¼) and 0.01 eV of Gaussian smearing. The meta-GGA r²SCAN and the screened hybrid HSE06 each relaxed all the atoms, at a fixed lattice. The learned potential PET-MAD, which knows no charge, relaxed 84 starts near this site and proposed 32 forms. Rough neutral single points, and then the relaxed states' orbitals, suggested which charges could be stable with the Fermi level between about -0.2 and 2.5 eV on HSE06's scale below. No charge past ±4 was tried, nor past ±2 in a cell that differs from the clean one only by an O atom or an added H. r²SCAN relaxed the likeliest forms, and some that were built by rule, with the charge +2, +1 or 0. In each charge that it held, it also relaxed any new form among the lowest two that another learned potential found from those forms and 32 or more distortions. That search had two rounds, whose starts and forms are counted together, repeats included. The second had more and other distortions, and handed up to twice as many forms to r²SCAN. HSE06 relaxed the lowest of them and further starts, with the charge +2 or +1. Each charge's lowest state was then solved again, in every functional, with a free spin and a search for lower electronic states. A charge counts only if it stays at the defect. Its periodic images are removed by this study's own solution of Komsa and Pasquarello's model, with a Gaussian charge and a fitted dipole between layers of calculated permittivity, lined up at the far atoms. As a check, HSE06 relaxed each state again in a cell of twice the area, without that search. A layer's band edges are calculated apart, in the same functional on a k-mesh, and lined up by the potential at its inner atoms. They are the bulk material's, and lack a thin layer's confinement, though a monolayer's are those of the lone sheet. A crystal's have r²SCAN's shift from spin–orbit coupling, which nothing else has, and a glass's lie in the tails of its bands. No energy has vibrations or temperature.", "known_errors": "Against 10 measured levels of dangling bonds at Si and SiC under SiO₂, HSE06 was 0.58 eV off on average (28% of the gap). That failed our check, as it did no better between like cases than predicting no change. On Si its +1/0 levels were on average 0.31 eV too low (28%), and its 0/−1 levels 0.13 eV too high (12%). On SiC those of a C adatom over a second-layer C, which may not be the measured centre, were 2.01 eV too high (62%). Against 46 measured levels of main-group defects in bulk crystals, placed in the middle of such stacks' channels, HSE06 gave a value for 43, and was 0.13 eV off on average (7% of the gap). That missed our marks, but beat predicting no change between like cases. Against 24 measured levels of transition metals placed likewise, HSE06 was 0.18 eV off on average (13% of the gap). That passed our check. Against 9 measured levels in insulators, which are less surely assigned, HSE06 gave a value for 7, and was 0.54 eV off on average (8% of the insulator's calculated gap), mostly too low. That missed our marks, but beat predicting no change between like cases. Against 36 measured valence offsets at insulators, HSE06 was 0.73 eV off on average (36% of their size), mostly too low. That missed our marks, but beat predicting no change between like cases. HSE06's isotropic hyperfine couplings were a median of 22% from 9 measured ones. That missed our marks, but beat predicting no change between like cases. A 4×4 k-mesh moved r²SCAN's formation energies of seven defects by up to 0.03 eV (about 1%) in a stack on Si that is 12 Å wide, and a Si vacancy's by 0.18 eV (about 5%) in one of 11 Å. The search for forms had one round unless the method says two, and it can miss a lower one, above all in a glass. After one round, a harder search put some charge over 0.1 eV lower in r²SCAN in 18 of 70 random defects, by 0.55 eV on average (19% of those formation energies) and up to 1.3. After two, a third round did so in 8 of 50 others, by 0.47 eV on average (23% of those formation energies) and up to 1.0. A state with fewer than two unpaired electrons had our DFT code's light search for lower electronic states, and its standard one lowered none of 180 such states. In 139 defects, VASP's r²SCAN levels on the same structures differed by 0.02 eV on average (0.8% of the first layer's HSE06 gap).", "notes": ["None of the other charges that were tried gave HSE06 a deep level in that range. This cell can't show a shallow level."], "conventions": "Edges, levels and orbitals count from each functional's own valence edge of amorphous In₃GaZn₂O₈, where that layer comes nearest to the defect. A formation energy has the Fermi level there, and exchanges atoms with hcp Zn. A solid element has its r²SCAN structure, a dense k-mesh, and no spin unless it's Cr, Mn, Fe, Co or Ni. A hybrid's energy for a metal is a doubtful zero, as the program often warned there of an unstable state, and its search lowered Co and Ni by 0.1 to 0.3 eV an atom. Atoms keep their numbers in the clean stack. The near atoms' places count from the defect's centre, with z across the layers. Each is at its periodic image nearest that, so a bond may cross the cell's edge. An IAO charge is an atom's charge in our DFT code's intrinsic atomic orbitals.", "band_edges_eV": {"HSE06": {"amorphous In₃GaZn₂O₈": {"valence": 0.0, "conduction": 2.26}, "amorphous HfO₂": {"valence": -0.25, "conduction": 5.31}}, "HISS": {"amorphous In₃GaZn₂O₈": {"valence": 0.0, "conduction": 3.19}, "amorphous HfO₂": {"valence": -0.26, "conduction": 6.1}}, "TASK": {"amorphous In₃GaZn₂O₈": {"valence": 0.0, "conduction": 2.07}, "amorphous HfO₂": {"valence": -0.43, "conduction": 4.89}}, "r²SCAN": {"amorphous In₃GaZn₂O₈": {"valence": 0.0, "conduction": 1.18}, "amorphous HfO₂": {"valence": -0.35, "conduction": 4.1}}}, "lowest held charges as the Fermi level rises through the gap of amorphous In₃GaZn₂O₈": {"HSE06": ["+2"], "HISS": ["+2"], "TASK": ["+2"], "r²SCAN": ["+2"]}, "charge_states": [{"charge": "+2", "formation_energy_eV": {"HSE06": -4.8, "HISS": -5.92, "r²SCAN": -3.19}, "in_HSE06": {"net_spin_moment_mu_B": 0, "atoms": [{"atom": "Zn261", "bonds_angstrom": {"O211": 1.907, "O185": 1.996, "O253": 2.0, "O77": 2.023}, "bond_angles_degrees": [91.8, 93.0, 97.5, 122.0, 123.6, 128.1], "iao_charge": 1.52}, {"atom": "Ga8", "bonds_angstrom": {"O119": 1.813, "O112": 1.821, "O253": 1.823, "O235": 1.866}, "bond_angles_degrees": [94.4, 108.4, 109.1, 111.1, 113.7, 119.3], "iao_charge": 0.99, "iao_charge_in_the_clean_stack": 1.06}, {"atom": "O211", "bonds_angstrom": {"Zn261": 1.907, "Zn47": 1.948, "In29": 2.187, "In26": 2.384}, "bond_angles_degrees": [86.3, 88.4, 89.6, 104.1, 142.3, 165.4], "iao_charge": -1.12, "iao_charge_in_the_clean_stack": -0.92}, {"atom": "Hf152", "bonds_angstrom": {"O67": 1.992, "O224": 2.018, "O233": 2.102, "O107": 2.141, "O192": 2.165, "O111": 2.257}, "iao_charge": 1.57, "iao_charge_in_the_clean_stack": 1.58}, {"atom": "O231", "bonds_angstrom": {"Zn44": 1.976, "In24": 2.193, "In32": 2.198, "In13": 2.23}, "bond_angles_degrees": [85.1, 94.6, 97.3, 106.9, 120.4, 153.2], "iao_charge": -0.96, "iao_charge_in_the_clean_stack": -0.95}], "new_bonds_angstrom": {"Ga8–O235": 1.87, "In24–O231": 2.19, "In29–O209": 2.38, "O77–Zn261": 2.02, "O185–Zn261": 2.0, "O211–Zn261": 1.91, "O253–Zn261": 2.0}, "broken_bonds_angstrom": {"Ga8–O211": 3.34, "Hf152–O231": 2.99}, "largest_move_of_a_host_atom_angstrom": {"within 5 Å": 1.28, "beyond": 0.3}, "included_correction_for_periodic_images_eV": 0.14, "near_atoms_angstrom": {"Zn261": [0.0, 0.0, 0.0], "O211": [-0.71, -0.64, 1.65], "O185": [-0.66, 1.88, 0.14], "O253": [1.84, -0.48, -0.62], "O77": [-0.76, -0.24, -1.86], "In29": [-1.12, 1.44, 2.2], "Ga8": [2.16, -1.89, 0.49], "In1": [-1.56, 1.65, -1.88], "Zn47": [-1.58, -2.31, 1.18], "In24": [1.11, -0.95, -2.7], "O119": [0.8, -3.08, 0.36], "O197": [0.96, 1.66, 2.7], "Zn56": [3.26, 0.87, -0.13], "O68": [-1.75, -2.86, -0.65], "O112": [2.45, -1.41, 2.22], "O122": [-3.35, 1.37, -0.77], "O116": [2.51, 2.67, -0.53], "In26": [-1.04, -1.29, 3.92], "O235": [3.77, -2.83, 0.33], "O231": [0.7, -0.91, -4.85], "In32": [1.56, 1.07, -5.26], "Zn44": [-1.16, -0.88, -5.51], "In13": [0.81, -3.13, -4.72], "O233": [3.25, -0.54, -5.89], "O107": [2.41, -2.91, -6.16], "O192": [1.26, 0.74, -7.48], "Hf152": [2.08, -1.26, -7.48], "O67": [0.4, -2.03, -8.2], "O111": [3.55, 0.14, -8.48], "O224": [2.92, -2.45, -8.87]}}, "change of HSE06's formation energy in a cell of twice the area, eV": 0.04, "higher_forms_without_the_electronic_search": {"r²SCAN": [{"eV_higher": 0.24, "net_spin_moment_mu_B": 0, "new_bonds_angstrom": {"In25–O69": 2.24, "In29–O209": 2.22, "Zn56–O65": 2.14, "O116–Zn261": 1.95, "O185–Zn261": 1.95, "O197–Zn261": 2.04, "O253–Zn261": 1.89}, "broken_bonds_angstrom": {"In9–O65": 2.58, "In25–O116": 3.24, "In33–O197": 2.88, "In34–O209": 2.88, "Zn56–O253": 3.26}}, {"eV_higher": 0.29, "net_spin_moment_mu_B": 0, "new_bonds_angstrom": {"In25–O69": 2.3, "In29–O209": 2.27, "O116–Zn261": 1.96, "O185–Zn261": 1.89, "O197–Zn261": 2.06, "O253–Zn261": 1.94}, "broken_bonds_angstrom": {"In25–O116": 3.24, "In33–O197": 2.69, "In34–O209": 2.7}}, {"eV_higher": 0.41, "net_spin_moment_mu_B": 0, "new_bonds_angstrom": {"In24–O231": 2.23, "Zn50–O125": 2.17, "O77–Zn261": 1.95, "O185–Zn261": 1.89, "O211–Zn261": 1.97, "O253–Zn261": 1.99}, "broken_bonds_angstrom": {"In26–O211": 2.91, "Hf152–O231": 2.98}}]}}], "charges_tried_and_not_held": {"HSE06": {"+1": "an electron lay in the stack's own empty states, wholly or in part"}, "r²SCAN": {"+1": "an electron lay in the stack's own empty states, wholly or in part", "0": "an electron lay in the stack's own empty states, wholly or in part"}}, "agreement_of_the_functionals": {"formation_energies_of_one_sign": "1 of 1"}, "run_times": ["r²SCAN relaxation in our DFT code, 11 runs (260 to 261 atoms): 135 to 870 s each on 16 vCPUs (AMD EPYC, Intel Xeon).", "search of the defect's forms with the learned potential PET-MAD, 2 runs (261 atoms): 416 to 671 s each on 16 vCPUs (AMD EPYC).", "r²SCAN single point with a search for lower states in our DFT code, 3 runs (260 to 261 atoms): 209 to 225 s each on 32 vCPUs (AMD EPYC).", "r²SCAN rough single points on the proposed forms in our DFT code, 8 runs (261 atoms): 160 to 236 s each on 16 vCPUs (AMD EPYC).", "relaxations with a learned potential, and not DFT, 2 runs (261 atoms): 9 to 13 s each on one shared H100.", "HSE06 relaxation in our DFT code (260 atoms): 35 s on one H200.", "HSE06 single point with a search for lower states in our DFT code, 2 runs (260 to 261 atoms): 1,199 to 2,093 s each on 32 vCPUs (AMD EPYC, Intel Xeon).", "HSE06 relaxation in our DFT code, 2 runs (261 atoms): 673 to 1,719 s each on 32 vCPUs (AMD EPYC 9755, Intel Xeon).", "HISS single point with a search for lower states in our DFT code (261 atoms): 102 s on one H100.", "HISS single point with a search for lower states in our DFT code (260 atoms): 1,479 s on 32 vCPUs (AMD EPYC).", "TASK single point with a search for lower states in our DFT code (261 atoms): 20 s on one H100.", "TASK single point with a search for lower states in our DFT code (260 atoms): 177 s on 32 vCPUs (AMD EPYC).", "r²SCAN relaxation in our DFT code (260 atoms): 17 s on one H100.", "HSE06 relaxation in our DFT code, 2 runs (520 to 521 atoms): 41 to 61 s each on one H100."]}